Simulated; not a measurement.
{"formula": "La2Zn2Sn3", "space_group": "Cmcm", "property": "electric field gradients and quadrupole couplings", "method": {"name": "r²SCAN", "program": "dft", "known_error": "In our tests on 74 crystals, 83 quadrupole couplings of various elements lay typically 10% from the measured ones, and within 25% four times in five, though small ones can be far off."}, "notes": ["The gradients are for atoms at rest. Vzz is the tensor's principal value of largest size. A coupling is the size of eQVzz/h, for the isotope's tabulated quadrupole moment Q (Stone, IAEA, INDC(NDS)-0833, 2021). A site's number counts its element's sites in the structure's order.", "Spin–orbit coupling is left out, which can move the gradients at and beside Sn. In our tests it moved some heavy elements' by next to nothing, and Bi's in Bi₂Se₃ by over half."], "caution": "Some of these results are doubtful; see the notes after them.", "values": {"sites": {"La1": {"Vzz_1e21_V_per_m2": 9.02, "asymmetry": 0.22, "Vzz_axis": "along b", "isotope": "139La", "quadrupole_coupling_size_MHz": 44.9, "highest_NQR_line_MHz": 9.58}, "La2": {"Vzz_1e21_V_per_m2": -4.28, "asymmetry": 0.61, "Vzz_axis": "along a", "isotope": "139La", "quadrupole_coupling_size_MHz": 21.3, "highest_NQR_line_MHz": 4.39}, "Zn": {"Vzz_1e21_V_per_m2": -2.82, "asymmetry": 0.61, "isotope": "67Zn", "quadrupole_coupling_size_MHz": 8.31, "highest_NQR_line_MHz": 2.34}, "Sn1": {"Vzz_1e21_V_per_m2": -2.01, "asymmetry": 0.4}, "Sn2": {"Vzz_1e21_V_per_m2": -15.2, "asymmetry": 0.71}}}, "structure": {"cell": {"a": 4.702, "b": 21.54, "c": 7.18}, "sites": [["La", "4c", 0, 0.0348, 0.25], ["La", "4c", 0, 0.836, 0.25], ["Zn", "8f", 0, 0.3061, 0.5484], ["Sn", "4c", 0, 0.2119, 0.25], ["Sn", "8f", 0, 0.4277, 0.049]], "relaxed_in": "r²SCAN", "starting_structure": "a calculated one from the Alexandria database"}, "ground_state": {"method": "r²SCAN", "program": "dft", "energy_above_hull_meV_per_atom": 66, "magnetic_order": "none"}, "notes_on_the_results": {"notes": ["At Zn, Sn1 and Sn2, a coarser mesh of k-points may change the gradient by up to a quarter, or by 0.04 × 10²¹ V/m² where it is small."]}, "run_times": {"this_property": ["r²SCAN single point with electric field gradients, 2 runs (14 atoms): 22 s (288 k-points) and 37 s (560 k-points) on 16 vCPUs (Intel Xeon)."]}}